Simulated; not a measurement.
{"formula": "MgZr5P6", "space_group": "C2/m", "property": "orbital make-up of the electronic states", "method": {"name": "r²SCAN, with Löwdin's projections of the states", "program": "our DFT code", "known_error": "In our tests on 61 crystals, our DFT code and VASP agreed within 0.05 eV on a centre and 1 point on a share nine times in ten, but another choice of orbitals often changes a share by 10 to 60% of itself, and typically moves a centre by 0.1 eV, or by 0.3 for an early metal's d and 0.7 for a metal's p."}, "notes": ["Our DFT code projects the states on free atoms' orbitals, made orthogonal by Löwdin's method, and our own script averages over energy, so counts and shares are approximate.", "A shell's centre is the mean energy of the middle 80% of its filled states, over all its element's atoms, and its marks are the means around their 10% and 90% points. Its count includes its share of the bonds, so a formally empty shell has one too.", "Energies are from the Fermi level, and states are counted down to −17 eV. A shell may have gaps between its marks, so its centre is a mean and needn't be a level. Weight in a distant band can pull a mark far out, and the centre too.", "Densities of states are of both spins, and are converged to about 5%, except beside narrow peaks and in dips. Those at the Fermi level are averaged over about 0.1 eV, so beside a steep edge they take in its tail.", "The rest of the states lies in shells that aren't named, such as most elements' outer s, or in no orbital, as between the atoms. Most metals' empty p shells aren't projected on, so their neighbours' counts and shares take in part of that weight."], "structure": {"cell": {"a": 6.49, "b": 11.231, "c": 6.491, "beta": 109.45}, "sites": [["Mg", "2a", 0, 0, 0], ["Zr", "2d", 0, 0.5, 0.5], ["Zr", "4g", 0, 0.3345, 0], ["Zr", "4h", 0, 0.164, 0.5], ["P", "4i", 0.2486, 0, 0.7533], ["P", "8j", 0.2491, 0.1658, 0.2501]], "relaxed_in": "r²SCAN", "starting_structure": "a calculated one from the Alexandria database"}, "values": {"filled_shells": {"Zr 4d": {"electrons_per_atom": 3.0, "centre_eV": null, "lower_mark_eV": null, "upper_mark_eV": -0.6}, "P 3p": {"electrons_per_atom": 4.0, "centre_eV": -3.82, "lower_mark_eV": -5.5, "upper_mark_eV": -2.0}}, "states_at_the_fermi_level_per_eV_per_atom": 0.34, "mean_states_per_eV_per_atom_in_ranges_from_the_fermi_level": {"−1.5 to 0 eV": 0.23, "−0.3 to 0 eV": 0.34, "0 to 0.3 eV": 0.34, "0 to 1.5 eV": 0.56}, "shares_at_the_fermi_level_percent": {"Zr 4d": 75, "P 3p": 18, "the rest": 8}, "states_at_the_fermi_level_per_eV_per_atom_of_its_element": {"Zr 4d": 0.61, "P 3p": 0.12}}, "ground_state": {"method": "r²SCAN", "program": "our DFT code", "energy_above_hull_meV_per_atom": 29, "magnetic_order": "none"}, "repeats": [{"of": "the analysis of the shells", "report": ["Where the record gives no value, any figure that this repeat has for it isn't a value either.", "Our own script projected VASP's r²SCAN states of our DFT code's structure on free atoms' orbitals, made orthogonal by Löwdin's method, so counts and shares are approximate.", "Filled states per atom, of the shells that this analysis covers, with their centre, and in brackets their mean energies around the 10% and the 90% mark: Zr 4d, 3.1 electrons at −3.57 eV (−8.70 to −0.58); P 3p, 4.0 electrons at −3.81 eV (−5.49 to −2.03).", "Energies are from the Fermi level, and states are counted down to −17 eV. A shell may have gaps between its marks, and a little weight in a distant band can pull either one far out."]}, {"of": "the analysis of the Fermi level", "report": ["Where the record gives no value, any figure that this repeat has for it isn't a value either.", "Our own script projected VASP's r²SCAN states of our DFT code's structure on free atoms' orbitals, made orthogonal by Löwdin's method, so counts and shares are approximate.", "States at the Fermi level, per eV and per atom of each element: Zr 4d 0.611 and P 3p 0.120. So the states there are 75% Zr 4d, 18% P 3p and 8% in other orbitals.", "All the states, of both spins, per eV and atom: 0.340 at the Fermi level. Below it they average 0.341 over 0.3 eV and 0.228 over 1.5 eV, and above it 0.343 and 0.557.", "Within 1.5 eV of the Fermi level, and averaged over about 0.1 eV, that density is highest (0.82) at the upper end of that range. It is lowest (0.13) at −1.35 eV."]}], "notes_on_the_results": {"notes": ["Part of Zr 4d lies far down, among the s bands, which pull its lower mark down to −8.6 eV, and can pull its centre too, which comes out at −3.54 eV, so neither is given as a value.", "Within 1.5 eV of the Fermi level the density of states, per eV and atom and averaged over about 0.1 eV, is highest (0.82) at the upper end of that range. Within 1.5 eV of the Fermi level it is lowest (0.13) at −1.35 eV."]}, "run_times": {"this_property": ["Our DFT code, r²SCAN single point with density of states (12 atoms, 294 k-points, 1,584-point k-mesh for the density of states): 41 s on 16 vCPUs (AMD EPYC)."]}}